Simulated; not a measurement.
{"formula": "CoGa4", "space_group": "Im-3m", "property": "surface energy and work function", "of": {"face": "(1 0 0)", "terminations": ["4 Ga, with Co at 1.38 Å beneath it as cut", "Co, with 4 Ga at 1.38 Å beneath it as cut"]}, "method": {"name": "r²SCAN on a slab", "program": "dft", "known_error": "In our r²SCAN tests on four faces of Fe and Ni, work functions were 0.25 to 1.0 eV too low, and Fe's mean surface energy matched measurement; other magnets' are untested."}, "notes": ["The slab was started in the crystal's magnetic order, and no other was tried at the face.", "The surface stress is rough: in our test on one face of a metal, it went from 0.8 to 1.9 N/m with the mesh and the thickness.", "The moments are sizes, for each element's outermost atoms, however deep those lie. Each is within a sphere whose radius is about 0.4 of its atom's shortest bond, so a change in that bond at the face changes the value by that alone.", "The cut breaks 13.2 Co–Ga (2.38 Å) and 13.2 Ga–Ga (2.75 Å) bonds per nm², for the two new faces together.", "The slab's two sides differ, so its energy and stress are their means, and any pair of numbers is in the order of the terminations.", "The slab is bare and stoichiometric. A learned potential (PET-OMat) chose its cut and starting positions, from which r²SCAN relaxed it, with its middle held. A reconstruction may have been missed, and no other thickness was tried.", "The remaining notes are on the crystal's structure and ground state.", "r²SCAN puts the magnetic metals Cr, Fe and Co too low in energy beside many of their compounds, so one that has been made can seem unstable, most of all where that element is among its competing phases.", "r²SCAN can give a metal moments that are too large, or that the real one lacks, and can choose the wrong order."], "structure": {"cell": {"a": 5.504}, "sites": [["Co", "2a", 0, 0, 0], ["Ga", "8c", 0.25, 0.25, 0.25]], "relaxed_in": "r²SCAN", "starting_structure": "a guess, made by putting other elements into another crystal's structure, and relaxing or resizing it with learned potentials", "slab": {"atoms": 20, "thickness_A": 11.0, "surface_cell": {"a": 5.5, "b": 5.5, "gamma": 90.0}}}, "values": {"mean_surface_energy_J_per_m2": 1.08, "work_function_eV": [4.21, 4.34], "mean_tensile_surface_stress_averaged_over_directions_N_per_m": 0.2, "outer_atoms_move_out_from_slab_middle_A": [{"Ga": -0.04}, {"Co": -0.36}], "moment_within_spheres_of_topmost_atoms_μB": [{"Co": 0.5}, {"Co": 1.08}], "their_moment_within_spheres_in_the_crystal_μB": [{"Co": 0.93}, {"Co": 0.93}]}, "ground_state": {"method": "r²SCAN", "program": "dft", "energy_above_hull_meV_per_atom": 69, "magnetic_order": "ferromagnetic"}, "notes_on_the_results": {"notes": ["Another cut of this face gives 1.15 J/m².", "Another cut of this face gives 1.05 J/m²."]}, "run_times": {"this_property": ["The learned potential PET-OMat, first guess at the structure, which DFT may not use (5 atoms): 10 s on 4 vCPUs (AMD EPYC).", "The learned potential PET-OMat, screening and relaxations of candidate slabs, 4 runs (at most 96 atoms): from 64 s (1 face) to 7.1 min (7 faces) on 16 vCPUs (AMD EPYC), summing to 13 min.", "r²SCAN relaxation in a fixed cell, 7 runs (spin-polarised, cell with vacuum): from 23 s (15 atoms, 64 k-points, 4 steps) to 7.1 min (60 atoms, 21 k-points, 7 steps) on 16 vCPUs, summing to 12 min.", "r²SCAN single point, 7 runs (spin-polarised): from 33 s (15 atoms, 144 k-points, cell with vacuum) to 4.6 min (60 atoms, 40 k-points, cell with vacuum) on 16 vCPUs, summing to 10 min.", "r²SCAN single point, 2 runs (5 atoms, spin-polarised): 84 s (2,448 k-points) and 97 s (2,400 k-points) on 4 vCPUs (Intel Xeon).", "Together these used 9.5 vCPU-hours.", "These runs were for 5 cuts of its faces together."]}}